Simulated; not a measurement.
{"formula": "MoTe2", "space_group": "Pmn2_1", "property": "surface energy and work function", "of": {"face": "(0 0 1)", "terminations": ["Te, with Te at 0.60 Å and Mo at 1.95 Å beneath it as cut", "Te, with Te at 0.61 Å and Mo at 1.95 Å beneath it as cut"]}, "method": {"name": "r²SCAN+rVV10 on a slab", "program": "dft", "known_error": "In our r²SCAN tests, work functions were 0.2 eV too low on average and up to 0.7 (37 faces of 16 crystals), and five elements' mean surface energies within 21% of measurement; compounds' are untested."}, "notes": ["The surface stress is rough: in our test on one face of a metal, it went from 0.8 to 1.9 N/m with the mesh and the thickness.", "Layers, chains or molecules can stay where the learned potential left them, with forces under the limit, so the outer atoms' moves are unsure.", "The cut breaks no bond between nearest neighbours.", "The slab's two sides differ, so its energy and stress are their means, and any pair of numbers is in the order of the terminations.", "The slab is bare and stoichiometric. A learned potential (PET-OMat) chose its cut and starting positions, from which r²SCAN+rVV10 relaxed it, with its middle held. A reconstruction may have been missed, and no other thickness was tried.", "The values leave out spin–orbit coupling."], "structure": {"cell": {"a": 3.494, "b": 6.324, "c": 14.144}, "sites": [["Mo", "2a", 0, 0.0423, 0], ["Mo", "2a", 0, 0.5978, 0.4857], ["Te", "2a", 0, 0.2053, 0.3905], ["Te", "2a", 0, 0.3014, 0.8477], ["Te", "2a", 0, 0.6495, 0.095], ["Te", "2a", 0, 0.8554, 0.638]], "relaxed_in": "r²SCAN+rVV10", "starting_structure": "a calculated one from the Alexandria database", "slab": {"atoms": 12, "thickness_A": 14.1, "surface_cell": {"a": 3.49, "b": 6.32, "gamma": 90.0}}}, "values": {"mean_surface_energy_J_per_m2": 0.18, "cleavage_energy_meV_per_A2": 22.7, "work_function_eV": [4.76, 4.74], "mean_tensile_surface_stress_averaged_over_directions_N_per_m": 0.3, "outer_atoms_move_out_from_slab_middle_A": [{"Te": 0.0}, {"Te": 0.0}]}, "measured": ["Measured on MoTe2 (2H, P63/mmc): work function 4.8 eV ((001) face, 300 K, photoelectron spectroscopy)."], "ground_state": {"method": "r²SCAN+rVV10", "program": "dft", "energy_above_hull_meV_per_atom": 15, "magnetic_order": "none"}, "notes_on_the_results": {"notes": ["The remaining notes are on the crystal's structure and ground state.", "The crystal lies 15 meV per atom above another structure of this formula, a measured one (COD 9009147) in space group P6_3/mmc."]}, "run_times": {"this_property": ["The learned potential PET-OMat, first guess at the structure, which DFT may not use (12 atoms): 10 s on 4 vCPUs (AMD EPYC).", "The learned potential PET-OMat, screening and relaxations of candidate slabs (at most 112 atoms, 13 faces): 2.6 min on 16 vCPUs (Intel Xeon).", "r²SCAN+rVV10 relaxation in a fixed cell (12 atoms, 66 k-points, cell with vacuum, 4 steps): 28 s on 16 vCPUs (Intel Xeon).", "r²SCAN+rVV10 single point, 2 runs (12 atoms): 16 s (144 k-points, cell with vacuum) and 21 s (720 k-points) on 16 vCPUs (AMD EPYC).", "Together these used 60 vCPU-minutes."]}}